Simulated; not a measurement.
{"formula": "Sr2La2MgTi3O12", "space_group": "P2_1/c", "property": "electric field gradients and quadrupole couplings", "method": {"name": "r²SCAN", "program": "dft", "known_error": "In our tests on 74 crystals, 83 quadrupole couplings of various elements lay typically 10% from the measured ones, and within 25% four times in five, though small ones can be far off."}, "notes": ["The gradients are for atoms at rest. Vzz is the tensor's principal value of largest size. A coupling is the size of eQVzz/h, for the isotope's tabulated quadrupole moment Q (Stone, IAEA, INDC(NDS)-0833, 2021). A site's number counts its element's sites in the structure's order.", "The remaining notes are on the crystal's structure and ground state.", "The gap in r²SCAN is typically 20 to 30% too narrow, by our tests."], "caution": "Some of these results are doubtful; see the notes after them.", "structure": {"cell": {"a": 15.638, "b": 5.559, "c": 5.557, "beta": 89.93}, "sites": [["Sr", "4e", 0.3773, 0.0004, 0.5061], ["La", "4e", 0.1178, 0.5046, 0.0288], ["Mg", "2a", 0, 0, 0], ["Ti", "2b", 0.5, 0, 0], ["Ti", "4e", 0.2507, 0.0053, 0.0186], ["O", "4e", 0.0151, 0.6968, 0.8038], ["O", "4e", 0.1314, 0.0609, 0.9896], ["O", "4e", 0.2357, 0.7423, 0.7554], ["O", "4e", 0.2648, 0.2459, 0.7437], ["O", "4e", 0.3759, 0.5432, 0.4983], ["O", "4e", 0.4899, 0.2549, 0.7551]], "relaxed_in": "r²SCAN", "starting_structure": "a calculated one from the Materials Project"}, "values": {"sites": {"Sr": {"Vzz_1e21_V_per_m2": -2.37, "asymmetry": 0.76, "isotope": "87Sr", "quadrupole_coupling_size_MHz": 17.5, "highest_NQR_line_MHz": 2.77}, "La": {"Vzz_1e21_V_per_m2": 11.5, "asymmetry": 0.82, "Vzz_axis": "at 89° to its shortest bond (to O)", "isotope": "139La", "quadrupole_coupling_size_MHz": 57.4, "highest_NQR_line_MHz": 11.4}, "Mg": {"Vzz_1e21_V_per_m2": 1.48, "asymmetry": 0.13, "isotope": "25Mg", "quadrupole_coupling_size_MHz": 7.13, "highest_NQR_line_MHz": 2.13}, "Ti1": {"Vzz_1e21_V_per_m2": -1.23, "asymmetry": 0.21, "isotope": "49Ti", "quadrupole_coupling_size_MHz": 7.34, "highest_NQR_line_MHz": 1.57}, "Ti2": {"Vzz_1e21_V_per_m2": -2.83, "asymmetry": 0.34, "isotope": "49Ti", "quadrupole_coupling_size_MHz": 16.9, "highest_NQR_line_MHz": 3.58}, "O1": {"Vzz_1e21_V_per_m2": 2.1, "asymmetry": 0.26, "isotope": "17O", "quadrupole_coupling_size_MHz": 1.3, "highest_NQR_line_MHz": 0.385}, "O2": {"Vzz_1e21_V_per_m2": 0.66, "asymmetry": 0.8, "isotope": "17O", "quadrupole_coupling_size_MHz": 0.409, "highest_NQR_line_MHz": 0.112}, "O3": {"Vzz_1e21_V_per_m2": 1.25, "asymmetry": 0.11, "isotope": "17O", "quadrupole_coupling_size_MHz": 0.773, "highest_NQR_line_MHz": 0.231}, "O4": {"Vzz_1e21_V_per_m2": -1.54, "asymmetry": 1.0, "isotope": "17O", "quadrupole_coupling_size_MHz": 0.951, "highest_NQR_line_MHz": 0.252}, "O5": {"Vzz_1e21_V_per_m2": 1.53, "asymmetry": 0.54, "isotope": "17O", "quadrupole_coupling_size_MHz": 0.945, "highest_NQR_line_MHz": 0.27}, "O6": {"Vzz_1e21_V_per_m2": 2.0, "asymmetry": 0.31, "isotope": "17O", "quadrupole_coupling_size_MHz": 1.24, "highest_NQR_line_MHz": 0.364}}}, "ground_state": {"method": "r²SCAN", "program": "dft", "energy_above_hull_meV_per_atom": 21, "magnetic_order": "none"}, "notes_on_the_results": {"notes": ["Where the asymmetry is near 1, Vzz's sign and axis say little."]}, "run_times": {"this_property": ["r²SCAN single point with electric field gradients (40 atoms, 100 k-points): 21 s on 16 vCPUs (AMD EPYC)."]}}